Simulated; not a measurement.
{"property": "how strain changes a hop's barrier", "host": "zinc-blende GaP", "formula": "GaP", "defect": "an interstitial N", "symbol": "N_i", "method": "Plane-wave PAW DFT, in a supercell of 256 sites with one k-point away from Γ, Gaussian smearing of 0.01 eV and no symmetry, at 0 K and without vibrations, dispersion or spin–orbit coupling. The starts are the lowest form and the highest saddle of the lowest path for long-range travel that a search with elastic bands had found in r²SCAN, without strain and with an older build. r²SCAN relaxed the atoms to 0.005 eV/Å without strain, and to 0.01 at each strain of the series. The saddle, to twice those forces, came from a minimum-mode search that tested its curvature and order once but not its ends, and was mostly followed by relaxations across that mode and our own Newton steps along it. HSE06 and PBEsol each moved the atoms again, without strain. Each method has its own lattice and elastic constants, and its cutoff's middle is 570 eV in r²SCAN, 510 eV in HSE06 and 510 eV in PBEsol. Each relaxed cell was searched for lower electronic states, with an open shell's net spin held. A strained one starts from the unstrained structure and magnetic order, so another form may come lower under strain. Dipoles come from the stress less the perfect supercell's, averaged over the defect's own symmetry.", "known_error": "This kind missed its check against measurements. The main methods missed five measured migration volumes, all small, by 93% of their mean size on average. Only one was in a host with a gap, germanium, where r²SCAN has the right sign but over twice the size. No saddle's anisotropy was checked. A migration volume can depend on the supercell's size, mostly in oxides and Ge. In r²SCAN a larger supercell changed 13 of 77 migration volumes by over 10% and 0.5 Å³, with a median of 19% among those. Ten of them were among the 32 in oxides, and two among the five in Ge.", "definitions": "Strain and stress are positive in tension. The conventional cell's a lies along x and its b in the plane of x and y, and tensors are listed as xx, yy, zz, yz, xz and xy. The elastic dipole is minus the formation energy's slope in the strain, with the atoms' chemical potentials fixed. The relaxation volume is that energy's slope in the pressure, where 1 Å³ is 6.24 meV/GPa. It's the crystal's change of volume at a fixed number of sites. An atom's listed neighbours are only its nearest, and may leave out bonds that are over about a tenth longer. The barrier is the saddle's energy over the lowest form's, which needn't lie beside it, and leaves out the defect's formation. The migration dipole is the saddle's less the mean over the lowest form's orientations, and a positive migration volume means that pressure raises the barrier. Under biaxial strain the crystal is a film on the named plane with a free face, and under uniaxial stress a bar along the named direction with free sides, both by linear elasticity. Slopes are for the printed orientation under each equivalent plane or direction. The series takes at each sign the one that lowers the energy most, as if the defect could turn, and does so for the form and the saddle separately, so it gives the easiest copy of this hop, which needn't be enough for long-range travel. The barrier's slopes hold only while a strain splits the lowest form's orientations by less than kT.", "notes": ["This charge needn't be the stable one at a given Fermi level."], "host_crystal": {"space_group": "F-43m", "a_b_c_Å": {"r²SCAN": [5.452, 5.452, 5.452], "HSE06": [5.465, 5.465, 5.465], "PBEsol": [5.438, 5.438, 5.438]}, "volume_per_atom_Å3": {"r²SCAN": 20.26, "HSE06": 20.4, "PBEsol": 20.1}, "bulk_modulus_GPa": {"r²SCAN": 88, "HSE06": 88, "PBEsol": 85}, "elastic_constants_in_r²SCAN_GPa": {"C11": 142, "C12": 61, "C44": 73}, "band_gap_eV": {"r²SCAN": 1.85, "HSE06": 2.27, "PBEsol": 1.46}, "gap_under_pressure_meV_per_GPa": {"r²SCAN": -19.1, "HSE06": -19.7, "PBEsol": -21.2}}, "lowest_form": {"charge": 0, "net_spin_μB": 1, "structure_in_r²SCAN": {"point_group_within_0.04_Å": "mm2", "in_words": "One N lies between the sites, with 1 P at 1.62 Å and 2 Ga at 1.92 Å. One P has 1 N at 1.62 Å and 2 Ga at 2.30 Å, and lies 0.62 Å from a site of P, which in the perfect crystal has 4 neighbours at a mean 2.36 Å. The largest moments, in μB, are 0.56 on P and 0.10 on N.", "nearest_atoms_Å": ["P 0.00 -0.81 0.00", "N 0.00 0.81 0.00", "Ga 1.29 1.44 1.29", "Ga -1.28 1.44 -1.28", "Ga -1.47 -1.79 1.48", "Ga 1.47 -1.79 -1.47"]}, "Bader_charges_and_volumes_in_r²SCAN": "N -1.87 e and 16.1 Å³; P +0.48 e and 19.9 Å³; the perfect host's Ga +0.92 e and 14.7 Å³; the perfect host's P -0.92 e and 25.8 Å³", "elastic_dipole_eV": {"r²SCAN": [2.4, 13.2, 2.4, 0.0, -4.2, 0.0], "HSE06": [2.4, 13.1, 2.4, 0.0, -4.3, 0.0], "PBEsol": [2.2, 12.3, 2.2, 0.0, -4.0, 0.0]}, "relaxation_volume_Å3": {"r²SCAN": 11.0, "HSE06": 10.8, "PBEsol": 10.5}}, "saddle": {"charge": 0, "net_spin_μB": 1, "structure_in_r²SCAN": {"point_group_within_0.04_Å": "mm2", "in_words": "One N lies between the sites, with 2 P at 1.78 Å and 1 Ga at 1.83 Å. One Ga has 1 N at 1.83 Å and 2 P at 2.25 Å, and lies 0.72 Å from a site of Ga, which in the perfect crystal has 4 neighbours at a mean 2.36 Å. The largest moments, in μB, are 0.19 on P and 0.19 on P.", "nearest_atoms_Å": ["Ga 0.00 0.00 0.92", "N 0.00 0.00 -0.92", "P 1.22 1.22 -1.36", "P -1.22 -1.22 -1.36", "P 1.47 -1.47 1.79", "P -1.47 1.47 1.79"]}, "Bader_charges_and_volumes_in_r²SCAN": "N -1.81 e and 14.9 Å³; Ga +1.11 e and 14.4 Å³", "elastic_dipole_eV": {"r²SCAN": [2.7, 2.7, 11.3, 0.0, 0.0, -1.5], "HSE06": [2.6, 2.6, 11.3, 0.0, 0.0, -1.6], "PBEsol": [2.6, 2.6, 10.6, 0.0, 0.0, -1.3]}, "relaxation_volume_Å3": {"r²SCAN": 10.2, "HSE06": 10.0, "PBEsol": 9.9}}, "hop": {"largest_moves_between_its_ends": "N by (1.0, 1.0, 0.0) Å", "barrier_eV": {"r²SCAN": 1.42, "HSE06": 1.47, "PBEsol": 1.05}, "migration_dipole_eV": {"r²SCAN": [-3.3, -3.3, 5.3, 0.0, 0.0, -1.5], "HSE06": [-3.4, -3.4, 5.4, 0.0, 0.0, -1.6], "PBEsol": [-3.0, -3.0, 5.1, 0.0, 0.0, -1.3]}, "migration_volume_Å3": {"r²SCAN": -0.8, "HSE06": -0.8, "PBEsol": -0.6}, "slopes_of_the_barrier": {"meV_per_%_of_biaxial_strain": {"(0 0 1)": {"r²SCAN": 111, "HSE06": 114, "PBEsol": 105}, "(0 1 0), (1 0 0)": {"r²SCAN": -48, "HSE06": -49, "PBEsol": -47}}, "meV_per_%_of_strain_under_uniaxial_stress": {"[1 1 0]": {"r²SCAN": 70, "HSE06": 72, "PBEsol": 65}, "[1 -1 0]": {"r²SCAN": 40, "HSE06": 39, "PBEsol": 38}, "[1 0 -1], [0 1 1], [0 1 -1], [1 0 1]": {"r²SCAN": -24, "HSE06": -24, "PBEsol": -23}}}, "classical_rates_with_an_assumed_prefactor_of_1e13_per_s": {"at_400_°C": {"log10_of_hops_per_s": {"r²SCAN": 2.4, "HSE06": 2.0, "PBEsol": 5.1}, "factor_at_1_GPa_of_pressure": {"r²SCAN": 1.1, "HSE06": 1.1, "PBEsol": 1.1}, "range_of_the_methods_in_decades": 3.1}}}, "agreement_of_the_methods": "Each of the defect's volumes and slopes has 3 methods. Of the 8 that aren't close to zero, they agree on every sign, and their range is a median 5% of the largest size.", "series_in_r²SCAN": {"hydrostatic_pressure": {"volume_change_%": [-1.5, 0.0, 1.5], "pressure_GPa": [1.36, 0.0, -1.27], "lowest_form": {"change_in_formation_energy_meV": [92, 0, -89], "mean_distance_from_N_to_its_1_nearest_P_Å": [1.623, 1.625, 1.627]}, "saddle": {"change_in_formation_energy_meV": [84, 0, -83], "mean_distance_from_N_to_its_2_nearest_P_Å": [1.775, 1.78, 1.783]}, "barrier_eV": [1.413, 1.421, 1.426]}, "biaxial_strain_on_(0 0 1)_unless_another_is_named": {"strain_%": [-2.0, -1.0, 0.0, 1.0, 2.0], "stress_GPa": [-3.24, -1.56, 0.0, 1.46, 2.82], "volume_change_per_unit_strain": 1.15, "lowest_form": {"plane": ["(0 1 0)", "(0 1 0)", null, "(0 0 1)", "(0 0 1)"], "change_in_formation_energy_meV": [-143, -68, 0, -138, -281], "mean_distance_from_N_to_its_1_nearest_P_Å": [1.621, 1.623, 1.625, 1.626, 1.628]}, "saddle": {"plane": ["(0 0 1)", "(0 0 1)", null, "(0 1 0)", "(0 1 0)"], "change_in_formation_energy_meV": [-96, -45, 0, -120, -246], "mean_distance_from_N_to_its_2_nearest_P_Å": [1.769, 1.774, 1.78, 1.781, 1.784]}, "barrier_eV": [1.468, 1.444, 1.421, 1.439, 1.455]}, "uniaxial_stress_along_[1 1 0]_unless_another_is_named": {"strain_%": [-1.0, 0.0, 1.0], "stress_GPa": [-1.52, 0.0, 1.45], "volume_change_per_unit_strain": 0.56, "lowest_form": {"direction": ["[1 0 1]", null, "[1 1 0]"], "change_in_formation_energy_meV": [-76, 0, -68], "mean_distance_from_N_to_its_1_nearest_P_Å": [1.623, 1.625, 1.626]}, "saddle": {"direction": ["[1 1 0]", null, "[1 0 -1]"], "change_in_formation_energy_meV": [-38, 0, -59], "mean_distance_from_N_to_its_2_nearest_P_Å": [1.775, 1.78, 1.781]}, "barrier_eV": [1.459, 1.421, 1.429]}}, "run_times": ["r²SCAN relaxation and search for lower states of the perfect supercell, in the DFT code (256 atoms): 223 s on 32 vCPUs (AMD EPYC).", "r²SCAN relaxation and search for lower states, in the DFT code (257 atoms): 824 s on 32 vCPUs (AMD EPYC).", "r²SCAN relaxations and searches for lower states under strain of the perfect supercell, in the DFT code, 6 runs (256 atoms): 277 to 584 s each on 32 vCPUs (AMD EPYC).", "r²SCAN relaxations and searches for lower states under strain, in the DFT code (257 atoms): 3,128 s on 32 vCPUs (AMD EPYC).", "r²SCAN saddle search and search for lower states, in the DFT code (257 atoms): 2,694 s on 32 vCPUs (AMD EPYC).", "r²SCAN saddle searches and searches for lower states under strain, in the DFT code (257 atoms): 3,252 s on 32 vCPUs (Intel Xeon).", "HSE06 relaxation and search for lower states of the perfect supercell, in the DFT code (256 atoms): 81 s on one H100.", "HSE06 relaxation and search for lower states, in the DFT code (257 atoms): 76 s on one H200.", "HSE06 saddle search and search for lower states, in the DFT code (257 atoms): 104 s on one H200.", "PBEsol relaxation and search for lower states of the perfect supercell, in the DFT code (256 atoms): 137 s on 32 vCPUs (AMD EPYC).", "PBEsol relaxation and search for lower states, in the DFT code (257 atoms): 285 s on 32 vCPUs (Intel Xeon).", "PBEsol saddle search and search for lower states, in the DFT code (257 atoms): 399 s on 32 vCPUs (Intel Xeon)."]}